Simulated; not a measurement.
{"formula": "Au6Zn8Ga", "space_group": "R-3", "property": "electric field gradients and quadrupole couplings", "method": {"name": "r²SCAN", "program": "dft", "known_error": "These runs use's own PAW data, which differ from the ground state's."}, "notes": ["The gradients are for atoms at rest. Vzz is the tensor's principal value of largest size. A coupling is the size of eQVzz/h, for the isotope's tabulated quadrupole moment Q (Stone, IAEA, INDC(NDS)-0833, 2021). A site's number counts its element's sites in the structure's order.", "Spin–orbit coupling is left out, which can move the gradients at and beside Au. In our tests it moved some heavy elements' by next to nothing, and Bi's in Bi₂Se₃ by over half."], "caution": "Some of these results are doubtful; see the notes after them.", "values": {"sites": {"Au": {"Vzz_1e21_V_per_m2": -7.35, "asymmetry": 0.3, "Vzz_axis": "along c (towards a neighbouring Zn)", "isotope": "197Au", "quadrupole_coupling_size_MHz": 97.2, "highest_NQR_line_MHz": 49.3}, "Zn1": {"Vzz_1e21_V_per_m2": 6.91, "asymmetry": 0.0, "isotope": "67Zn", "quadrupole_coupling_size_MHz": 20.4, "highest_NQR_line_MHz": 6.11}, "Zn2": {"Vzz_1e21_V_per_m2": -4.53, "asymmetry": 0.19, "isotope": "67Zn", "quadrupole_coupling_size_MHz": 13.4, "highest_NQR_line_MHz": 3.98}, "Ga": {"Vzz_1e21_V_per_m2": 10.7, "asymmetry": 0.0, "isotope": "69Ga", "quadrupole_coupling_size_MHz": 44.1, "highest_NQR_line_MHz": 22.1}}}, "structure": {"cell": {"a": 7.453, "c": 16.138}, "sites": [["Au", "18f", -0.0001, 0.3338, 0.722], ["Zn", "6c", 0, 0, 0.3321], ["Zn", "18f", 0.0007, 0.3384, 0.88], ["Ga", "3a", 0, 0, 0]], "relaxed_in": "r²SCAN", "starting_structure": "a calculated one from the Alexandria database"}, "ground_state": {"method": "r²SCAN", "program": "dft", "energy_above_hull_meV_per_atom": 7, "magnetic_order": "none"}, "notes_on_the_results": {"notes": ["By Löwdin's projections in the DFT code, Au's d orbitals hold 9.75 electrons, and dxy + dx²−y² − (dxz + dyz)/2 − dz² is −0.01, with z along the axis of Vzz. These counts move charge from anions to cations, so they compare only between sites with like neighbours, and to about 0.03 electron. A positive imbalance makes Vzz more positive, but uneven p orbitals, which aren't counted, often outweigh it.", "The gradient at Au is less sure than the known error says. Those of linear gold(I) were 11 to 38% too small, and those of square-planar gold(III) up to 1.9 mm/s off, most of all where the measured one is near zero.", "At Zn1, Zn2 and Ga, a coarser mesh of k-points may change the gradient by up to a quarter, or by 0.04 × 10²¹ V/m² where it is small."]}, "run_times": {"this_property": ["r²SCAN single point with electric field gradients (15 atoms, 784 k-points): 2.5 min on 4 vCPUs (Intel Xeon).", "r²SCAN single point with electric field gradients on a coarser k-mesh as a check (15 atoms, 7×7×7 k-mesh): 52 s on 4 vCPUs (Intel Xeon).", "r²SCAN single point (15 atoms, 7×7×7 k-mesh): 18 s on 16 vCPUs (AMD EPYC).", "Together these used 18 vCPU-minutes."]}}